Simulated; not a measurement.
{"formula": "LiMn3Al2O6(OH)6", "space_group": "C2/m", "property": "altermagnetism and spin splitting", "method": {"name": "r²SCAN+U+rVV10 (U = 1.7 eV on Mn)", "program": "dft", "known_error": "Its classing of a given order agreed with a second analysis for all 137 antiferromagnets in our tests, so it is as sure as the calculated order and structure."}, "notes": ["The remaining notes are on the crystal's structure and ground state.", "In our tests on oxides, the gap in r²SCAN with a U missed measured ones by 0.5 eV on average, and was about as often too wide as too narrow.", "r²SCAN+U+rVV10 can choose the wrong magnetic order, or give one to a crystal that really has none."], "structure": {"cell": {"a": 5.1, "b": 8.65, "c": 9.555, "beta": 100.19}, "sites": [["Li", "2a", 0, 0, 0], ["Mn", "2d", 0, 0.5, 0.5], ["Mn", "4h", 0, 0.1649, 0.5], ["Al", "4g", 0, 0.3329, 0], ["O", "4i", 0.1682, 0, 0.6093], ["O", "4i", 0.3275, 0, 0.8964], ["O", "8j", 0.2051, 0.331, 0.6002], ["O", "8j", 0.2156, 0.1803, 0.1042], ["H", "4i", 0.2686, 0, 0.7936], ["H", "8j", 0.2419, 0.1748, 0.2074]], "relaxed_in": "r²SCAN+U+rVV10 (U = 1.7 eV on Mn)", "starting_structure": "a calculated one from the Materials Project"}, "values": {"is_altermagnet": false, "largest_spin_moment_within_a_sphere_μB": 3.37}, "ground_state": {"method": "r²SCAN+U+rVV10", "program": "dft", "energy_above_hull_meV_per_atom": 0, "magnetic_order": "antiferromagnetic"}, "notes_on_the_results": {"notes": ["In the calculated order, spins are parallel out to 2.85 Å, and opposed in all of the Mn1–Mn2 pairs at 2.90 Å and in none at 2.92 Å. An element's sites are numbered as they come in the structure. The real crystal's pattern can be another.", "It isn't an altermagnet, since a translation takes one spin's atoms to the other's, which makes the two spins' bands the same at every k-point. None of the orders that were searched is one."]}}